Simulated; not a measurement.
{"formula": "La4Co2Ni", "space_group": "I-42d", "property": "orbital make-up of the electronic states", "method": {"name": "r²SCAN, with Löwdin's projections of the states", "program": "our DFT code", "known_error": "In our tests on 61 crystals, our DFT code and VASP agreed within 0.05 eV on a centre and 1 point on a share nine times in ten, but another choice of orbitals often changes a share by 10 to 60% of itself, and typically moves a centre by 0.1 eV, or by 0.3 for an early metal's d and 0.7 for a metal's p."}, "notes": ["Our DFT code projects the states on free atoms' orbitals, made orthogonal by Löwdin's method, and our own script averages over energy, so counts and shares are approximate.", "A shell's centre is the mean energy of the middle 80% of its filled states, over all its element's atoms, and its marks are the means around their 10% and 90% points. Its count includes its share of the bonds, so a formally empty shell has one too.", "Energies are from the Fermi level, and states are counted down to −12 eV, or −17 for La 5d. A shell may have gaps between its marks, so its centre is a mean and needn't be a level. Weight in a distant band can pull a mark far out, and the centre too.", "Densities of states are of both spins, and are converged to about 5%, except beside narrow peaks and in dips. Those at the Fermi level are averaged over about 0.1 eV, so beside a steep edge they take in its tail.", "The rest of the states lies in shells that aren't named, such as most elements' outer s, or in no orbital, as between the atoms. Most metals' empty p shells aren't projected on, so their neighbours' counts and shares take in part of that weight.", "The d shell of La is wide enough to take in part of the neighbours' states, so its weight in the filled states and at the Fermi level can be too high.", "The f shell of La is empty in the free atom, so its count is mixed in from other states, and its weight in the filled states and at the Fermi level depends much on the projection.", "The remaining notes are on the crystal's structure and ground state.", "r²SCAN puts the magnetic metals Cr, Fe and Co too low in energy beside many of their compounds, so one that has been made can seem unstable, most of all where that element is among its competing phases."], "values": {"filled_shells": {"La 5d": {"electrons_per_atom": 2.3, "centre_eV": -1.88, "lower_mark_eV": -2.9, "upper_mark_eV": -0.5}, "La 4f": {"electrons_per_atom": 0.2, "centre_eV": -1.36, "lower_mark_eV": -2.2, "upper_mark_eV": -0.5}, "Co 3d": {"electrons_per_atom": 8.0, "centre_eV": -1.39, "lower_mark_eV": -2.1, "upper_mark_eV": -0.9}, "Ni 3d": {"electrons_per_atom": 8.9, "centre_eV": -1.87, "lower_mark_eV": -2.4, "upper_mark_eV": -1.3}}, "states_at_the_fermi_level_per_eV_per_atom": 0.33, "mean_states_per_eV_per_atom_in_ranges_from_the_fermi_level": {"−1.5 to 0 eV": 1.64, "−0.3 to 0 eV": 0.36, "0 to 0.3 eV": 0.9, "0 to 1.5 eV": 1.11}, "shares_at_the_fermi_level_percent": {"La 5d": 55, "Co 3d": 16, "La 4f": 7, "Ni 3d": 5, "the rest": 16}, "states_at_the_fermi_level_per_eV_per_atom_of_its_element": {"La 5d": 0.32, "La 4f": 0.041, "Co 3d": 0.19, "Ni 3d": 0.12}}, "structure": {"cell": {"a": 8.901, "c": 8.51}, "sites": [["La", "16e", 0.0531, 0.1974, 0.3313], ["Co", "8d", 0.3663, 0.25, 0.125], ["Ni", "4a", 0, 0, 0]], "relaxed_in": "r²SCAN", "starting_structure": "a calculated one from the Alexandria database"}, "ground_state": {"method": "r²SCAN", "program": "our DFT code", "energy_above_hull_meV_per_atom": 134, "magnetic_order": "none"}, "notes_on_the_results": {"notes": ["Within 1.5 eV of the Fermi level the density of states, per eV and atom and averaged over about 0.1 eV, is highest (3.97) at −1.20 eV. It stays above half of that from −2.33 to −0.98 eV, which reaches beyond those 1.5 eV. Within 1.5 eV of the Fermi level it is lowest (0.22) at −0.10 eV."]}, "run_times": {"this_property": ["Our DFT code, r²SCAN single point with density of states (14 atoms, 6×6×6 k-mesh, 11×11×11 k-mesh for the density of states): 68 s on 16 vCPUs (AMD EPYC)."]}}